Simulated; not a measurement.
{"formula": "TiPd2Al3", "space_group": "P4/mmm", "property": "relaxed structure and formation energy", "method": {"name": "r²SCAN", "program": "dft", "known_error": "On alloys and other crystals with few anions or none in our tests, it missed measured formation enthalpies by 0.05 eV per atom and volumes by 1.5% on average. Its competing phases and elements may have used any of our builds. Put on one zero, their energies agreed within 0.13 meV per atom in nine of ten, but about one magnetic run in fifty ended in another state."}, "notes": ["A learned potential took the relaxation's first steps, and DFT finished it. No distortion of lower symmetry was looked for, except any that an order of spins or orbitals brings, so the crystal may be unstable against one.", "The hull is built from a list of measured and predicted phases of these elements, in the same method. Most of those were relaxed by a learned potential and then loosely by DFT, which in a few left the potential's cell as it was.", "In our tests the cohesive energies of 22 transition metals missed by 0.4 eV per atom on average, and a compound carries its elements' errors in proportion.", "The states at the Fermi level are averaged over about 0.1 eV.", "A label such as Al1 counts that element's sites, in the structure's order.", "The formation energy is relative to ω-Ti (lower in r²SCAN than its usual form), fcc Pd (ferromagnetic in r²SCAN, unlike the real metal; the moments lower that metal by about 10 meV per Pd atom) and fcc Al.", "Our list of phases has no other structure of this formula, so none was compared."], "structure": {"cell": {"a": 2.989, "c": 9.983}, "sites": [["Ti", "1a", 0, 0, 0], ["Pd", "2g", 0, 0, 0.3444], ["Al", "1d", 0.5, 0.5, 0.5], ["Al", "2h", 0.5, 0.5, 0.1862]], "relaxed_in": "r²SCAN", "before_relaxation": {"source": "a calculated one from the Alexandria database", "space_group": "P4/mmm", "cell": {"a": 2.998, "c": 10.104}, "sites": [["Ti", "1a", 0, 0, 0], ["Pd", "2g", 0, 0, 0.3435], ["Al", "1d", 0.5, 0.5, 0.5], ["Al", "2h", 0.5, 0.5, 0.1842]]}}, "values": {"formation_energy_eV_per_atom": -0.747, "energy_above_hull_meV_per_atom": 29, "cohesive_energy_eV_per_atom": 4.69, "band_gap_eV": 0.0, "states_at_fermi_level_per_eV_per_atom": 0.38, "unenhanced_sommerfeld_coefficient_mJ_per_K2_per_mol_of_atoms": 0.91, "density_g_per_cm3": 6.36, "volume_Å3_per_atom": 14.86, "magnetic_order": "none", "dimensions_of_bonding": 3, "is_polar": false, "nearest_neighbours_Å": {"Pd–Al": 2.62, "Ti–Al": 2.81}, "neighbours": {"Ti": "8 Al at 2.81 Å and 4 Ti at 2.99 Å [cuboctahedron]", "Pd": "8 Al (4 at 2.62 and 4 at 2.64 Å) and 4 Pd at 2.99 Å", "Al1": "8 Pd at 2.62 Å and 4 Al at 2.99 Å", "Al2": "4 Pd at 2.64 Å, 4 Ti at 2.81 Å and 4 Al at 2.99 Å"}, "shortest_distances_of_other_pairs_Å": {"Ti–Pd": 3.44}, "lowest_mixture_of_other_formulas": [{"formula": "PdAl", "space_group": "P2_13", "share_of_atoms": 0.5, "formation_energy_eV_per_atom": -0.926, "structure_is_from": "the Materials Project"}, {"formula": "Ti2PdAl3", "space_group": "P6_3/mmc", "share_of_atoms": 0.5, "formation_energy_eV_per_atom": -0.625, "structure_is_by_analogy": true}], "energy_above_that_mixture_meV_per_atom": 29}, "notes_on_the_results": {"notes": ["The relaxed crystal is itself among the listed phases, one from Alexandria.", "No lower state came from starting with parallel or opposed spins. The first, coarse run had moments, which died in the relaxation."]}, "run_times": {"relaxation_and_ground_state": ["The learned potential PET-MAD, first guess at the structure, which DFT may not use (6 atoms): 16 s on 4 vCPUs (Intel Xeon).", "r²SCAN single point, 11 runs: from 4 s (6 atoms, 400 k-points, light settings) to 32 s (12 atoms, 200 k-points, spin-polarised, light settings) on 4 vCPUs, summing to 2.0 min.", "r²SCAN relaxation, 2 runs (6 atoms, 486 k-points, spin-polarised, 7 steps): 21 to 23 s each on 4 vCPUs (Intel Xeon).", "r²SCAN single point with band energies (6 atoms, 486 k-points, bands at 241 k-points): 19 s on 4 vCPUs (Intel Xeon Platinum 8175M).", "Together these used 13 vCPU-minutes."]}}